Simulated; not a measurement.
{"formula": "NaCaAs", "space_group": "F-43m", "property": "effective masses", "method": {"name": "r²SCAN+rVV10 without spin–orbit coupling or phonons, as the bare bands' conductivity masses, averaged over each edge's carriers at 300 K", "program": "The DFT code and BoltzTraP2 26.3.1", "known_error": "We have no test on bands as narrow as its holes', whose masses depend strongly on the functional, and whose real carriers often hop as small polarons, while in our tests the electrons' masses of 12 semiconductors were 8% off HSE06's."}, "notes": ["The distance to the next band is the least at one k-point, among the states within 0.1 eV of the edge.", "Coordinates of k are in the reciprocal axes of the conventional cell.", "The remaining notes are on the crystal's structure and ground state.", "The gap in r²SCAN+rVV10 is typically 20 to 30% too narrow, by our tests."], "caution": "Some of these results are doubtful; see the notes after them.", "structure": {"cell": {"a": 6.892}, "sites": [["Na", "4a", 0, 0, 0], ["Ca", "4b", 0.5, 0.5, 0.5], ["As", "4c", 0.25, 0.25, 0.25]], "relaxed_in": "r²SCAN+rVV10", "starting_structure": "a calculated one from the Materials Project"}, "values": {"electron_mass_mₑ": 0.62, "electron_density_of_states_mass_mₑ": 1.3, "effective_density_of_conduction_states_at_300_K_per_cm3": 3.6e+19, "conduction_bottom_at": "X", "distance_to_the_next_conduction_band_eV": 1.8, "hole_mass_mₑ": 3.4, "hole_density_of_states_mass_mₑ": 23, "effective_density_of_valence_states_at_300_K_per_cm3": 2.7e+21, "valence_top_at": "near k = (0.39, 0.39, 0)", "distance_to_the_next_valence_band_eV": 0.0}, "ground_state": {"method": "r²SCAN+rVV10", "program": "dft", "energy_above_hull_meV_per_atom": 8, "magnetic_order": "none"}, "notes_on_the_results": {"notes": ["HSE06 puts the conduction bottom at Γ, so the electrons' masses may differ from these.", "The remaining notes are on the crystal's structure and ground state.", "The crystal lies 8 meV per atom above another structure of this formula, one from our own calculations in space group Pnma."]}, "run_times": {"this_property": ["r²SCAN+rVV10 single point with band energies, 7 runs (3 atoms, 5×5×5 k-mesh): from 3 s (bands at 35 k-points) to 10 s (bands at 320 k-points) on 4 vCPUs (AMD EPYC), summing to 41 s.", "BoltzTraP2, band interpolation and Boltzmann transport (3 atoms, 4 bands, 598 irreducible k-points): 31 s on 4 vCPUs (Intel Xeon).", "Together these used 4.8 vCPU-minutes."]}}